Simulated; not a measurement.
{"formula": "Sr2Ca6Pt", "space_group": "Fm-3m", "property": "relaxed structure and formation energy", "method": {"name": "r²SCAN", "program": "our DFT code", "known_error": "On alloys and other crystals with few anions or none in our tests, it missed measured formation enthalpies by 0.05 eV per atom and volumes by 1.5% on average. Its competing phases and elements may have used any of our builds. Put on one zero, their energies agreed within 0.13 meV per atom in nine of ten, but about one magnetic run in fifty ended in another state."}, "notes": ["A learned potential took the relaxation's first steps, and DFT finished it. No distortion of lower symmetry was looked for, except any that an order of spins or orbitals brings, so the crystal may be unstable against one.", "The values with spin–orbit coupling rest on a further run, with no atom moved and the spins started along c. All the others leave it out. In our tests on six compounds, our DFT code and VASP differed by 0.01 eV per atom on average in the coupling's effect on the formation energy.", "The hull is built from a list of measured and predicted phases of these elements, in the same method. Most of those were relaxed by a learned potential and then loosely by DFT, which in a few left the potential's cell as it was.", "In our tests the cohesive energies of 22 transition metals missed by 0.4 eV per atom on average, and a compound carries its elements' errors in proportion.", "The states at the Fermi level are averaged over about 0.1 eV.", "The formation energy is relative to fcc Sr (ferromagnetic in r²SCAN, unlike the real metal; the moments lower that metal by about 8 meV per Sr atom), fcc Ca and fcc Pt.", "Our list of phases has no other structure of this formula, so none was compared."], "caution": "Some of these results are doubtful; see the notes after them.", "structure": {"cell": {"a": 11.456}, "sites": [["Sr", "8c", 0.25, 0.25, 0.25], ["Ca", "24e", 0.2465, 0, 0], ["Pt", "4a", 0, 0, 0]], "relaxed_in": "r²SCAN", "before_relaxation": {"source": "a calculated one from the Alexandria database", "space_group": "Fm-3m", "cell": {"a": 11.38}, "sites": [["Sr", "8c", 0.25, 0.25, 0.25], ["Ca", "24e", 0.2489, 0, 0], ["Pt", "4a", 0, 0, 0]]}}, "values": {"formation_energy_eV_per_atom": -0.28, "energy_above_hull_meV_per_atom": 11, "cohesive_energy_eV_per_atom": 2.7, "band_gap_eV": 0.0, "states_at_fermi_level_per_eV_per_atom": 0.57, "unenhanced_sommerfeld_coefficient_mJ_per_K2_per_mol_of_atoms": 1.35, "density_g_per_cm3": 2.7, "volume_Å3_per_atom": 41.77, "magnetic_order": "ferromagnetic", "kind_of_order_is_decided_in_this_method": true, "net_moment_μB_per_formula_unit": 1.08, "formation_energy_with_spin_orbit_eV_per_atom": -0.269, "band_gap_with_spin_orbit_eV": 0.0, "dimensions_of_bonding": 3, "is_polar": false, "nearest_neighbours_Å": {"Ca–Pt": 2.82, "Sr–Ca": 4.05}, "neighbours": {"Sr": "12 Ca at 4.05 Å [cuboctahedron]", "Ca": "1 Pt at 2.82 Å, 8 Ca (4 at 3.99 and 4 at 4.11 Å) and 4 Sr at 4.05 Å", "Pt": "6 Ca at 2.82 Å [octahedron]"}, "lowest_mixture_of_other_formulas": [{"formula": "Ca5Pt", "space_group": "Pnma", "share_of_atoms": 0.667, "formation_energy_eV_per_atom": -0.432, "structure_is_by_analogy": true}, {"formula": "Sr2Ca", "space_group": "P-3m1", "share_of_atoms": 0.333, "formation_energy_eV_per_atom": -0.01, "structure_is_from": "our own calculations"}], "energy_above_that_mixture_meV_per_atom": 11}, "notes_on_the_results": {"notes": ["The relaxed crystal is itself among the listed phases, one from Alexandria.", "DFT often gives a metal weak moments that the real one lacks, so this one's may not be real.", "Its states at the Fermi level have no value with spin–orbit coupling, since the ground state and the further runs with it and without it don't all have the same net moment, which may or may not be the coupling's doing."]}, "run_times": {"relaxation_and_ground_state": ["The learned potential PET-MAD, first guess at the structure, which DFT may not use (9 atoms): 11 s on 4 vCPUs (Intel Xeon).", "Our DFT code, r²SCAN single point, 6 runs (9 atoms): from 10 s (5×5×5 k-mesh, light settings) to 45 s (5×5×5 k-mesh, spin-polarised, light settings) on 4 vCPUs (AMD EPYC), summing to 2.1 min.", "Our DFT code, r²SCAN single point (18 atoms, 54 k-points, spin-polarised, light settings): 29 s on 16 vCPUs (AMD EPYC).", "Our DFT code, r²SCAN relaxation, 3 runs (9 atoms): from 6 s (6×6×6 k-mesh, 2 steps) to 20 s (6×6×6 k-mesh, spin-polarised, 2 steps) on 16 vCPUs (AMD EPYC), summing to 41 s.", "Our DFT code, r²SCAN single point with band energies (9 atoms, 6×6×6 k-mesh, bands at 29 k-points, spin-polarised): 19 s on 16 vCPUs (AMD EPYC).", "Our DFT code, r²SCAN single point with density of states, 2 runs (9 atoms, 4×4×4 k-mesh, 8×8×8 k-mesh for the density of states, spin-polarised): 16 to 19 s each on 16 vCPUs (AMD EPYC).", "Our DFT code, r²SCAN+SOC single point with density of states (9 atoms, 4×4×4 k-mesh, 8×8×8 k-mesh for the density of states): 73 s on 16 vCPUs (AMD EPYC).", "Together these used 62 vCPU-minutes."]}}